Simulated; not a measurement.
{"formula": "Rb4ThMo4O16", "space_group": "C2/c", "property": "electric field gradients and quadrupole couplings", "method": {"name": "r²SCAN", "program": "dft", "known_error": "In our tests on 74 crystals, 83 quadrupole couplings of various elements lay typically 10% from the measured ones, and within 25% four times in five, though small ones can be far off."}, "notes": ["The gradients are for atoms at rest. Vzz is the tensor's principal value of largest size. A coupling is the size of eQVzz/h, for the isotope's tabulated quadrupole moment Q (Stone, IAEA, INDC(NDS)-0833, 2021). A site's number counts its element's sites in the structure's order.", "Spin–orbit coupling is left out, which can move the gradients at and beside Th. In our tests it moved some heavy elements' by next to nothing, and Bi's in Bi₂Se₃ by over half.", "We haven't compared a gradient at Th with measurement, so the known error doesn't cover it.", "The remaining notes are on the crystal's structure and ground state.", "In a wide-gap oxide of Ti, V, Nb, Ta, Mo or W, the gap in r²SCAN is typically 0 to 15% below the measured edge of absorption, by our tests."], "caution": "Some of these results are doubtful; see the notes after them.", "structure": {"cell": {"a": 26.921, "b": 6.39, "c": 11.408, "beta": 114.05}, "sites": [["Rb", "8f", 0.1106, 0.2483, 0.2058], ["Rb", "8f", 0.2253, 0.2523, 0.6494], ["Th", "4e", 0, 0.7475, 0.25], ["Mo", "8f", 0.0509, 0.2453, 0.474], ["Mo", "8f", 0.1637, 0.2176, 0.9182], ["O", "8f", 0.0027, 0.0535, 0.381], ["O", "8f", 0.0318, 0.362, 0.5919], ["O", "8f", 0.0554, 0.4408, 0.3678], ["O", "8f", 0.0911, 0.1583, 0.8393], ["O", "8f", 0.114, 0.1328, 0.5546], ["O", "8f", 0.1806, 0.4221, 0.8389], ["O", "8f", 0.1834, 0.2852, 0.0804], ["O", "8f", 0.1976, 0.01, 0.4051]], "relaxed_in": "r²SCAN", "starting_structure": "a measured one from the Crystallography Open Database"}, "values": {"sites": {"Rb1": {"Vzz_1e21_V_per_m2": 4.05, "asymmetry": 0.24, "Vzz_axis": "at 78° to its shortest bond (to O)", "isotope": "87Rb", "quadrupole_coupling_size_MHz": 13.1, "highest_NQR_line_MHz": 6.59}, "Rb2": {"Vzz_1e21_V_per_m2": 3.47, "asymmetry": 1.0, "isotope": "87Rb", "quadrupole_coupling_size_MHz": 11.2, "highest_NQR_line_MHz": 6.46}, "Th": {"Vzz_1e21_V_per_m2": -36.7, "asymmetry": 0.48, "isotope": "229Th", "quadrupole_coupling_size_MHz": 2763, "highest_NQR_line_MHz": 796}, "Mo1": {"Vzz_1e21_V_per_m2": -3.85, "asymmetry": 0.35, "isotope": "95Mo", "quadrupole_coupling_size_MHz": 2.05, "highest_NQR_line_MHz": 0.6}, "Mo2": {"Vzz_1e21_V_per_m2": 3.04, "asymmetry": 0.89, "isotope": "95Mo", "quadrupole_coupling_size_MHz": 1.62, "highest_NQR_line_MHz": 0.436}, "O1": {"Vzz_1e21_V_per_m2": 2.7, "asymmetry": 0.44, "isotope": "17O", "quadrupole_coupling_size_MHz": 1.67, "highest_NQR_line_MHz": 0.484}, "O2": {"Vzz_1e21_V_per_m2": -3.06, "asymmetry": 0.89, "isotope": "17O", "quadrupole_coupling_size_MHz": 1.89, "highest_NQR_line_MHz": 0.51}, "O3": {"Vzz_1e21_V_per_m2": 2.56, "asymmetry": 0.74, "isotope": "17O", "quadrupole_coupling_size_MHz": 1.59, "highest_NQR_line_MHz": 0.439}, "O4": {"Vzz_1e21_V_per_m2": 3.4, "asymmetry": 0.34, "isotope": "17O", "quadrupole_coupling_size_MHz": 2.1, "highest_NQR_line_MHz": 0.617}, "O5": {"Vzz_1e21_V_per_m2": 0.91, "asymmetry": 0.94, "isotope": "17O", "quadrupole_coupling_size_MHz": 0.563, "highest_NQR_line_MHz": 0.15}, "O6": {"Vzz_1e21_V_per_m2": -1.59, "asymmetry": 0.64, "isotope": "17O", "quadrupole_coupling_size_MHz": 0.986, "highest_NQR_line_MHz": 0.277}, "O7": {"Vzz_1e21_V_per_m2": -1.67, "asymmetry": 0.67, "isotope": "17O", "quadrupole_coupling_size_MHz": 1.04, "highest_NQR_line_MHz": 0.289}, "O8": {"Vzz_1e21_V_per_m2": 1.74, "asymmetry": 0.66, "isotope": "17O", "quadrupole_coupling_size_MHz": 1.08, "highest_NQR_line_MHz": 0.301}}}, "ground_state": {"method": "r²SCAN", "program": "dft", "energy_above_hull_meV_per_atom": 0, "magnetic_order": "none"}, "notes_on_the_results": {"notes": ["Where the asymmetry is near 1, Vzz's sign and axis say little."]}, "run_times": {"this_property": ["r²SCAN single point with electric field gradients (50 atoms, 48 k-points): 33 s on 16 vCPUs (AMD EPYC)."]}}